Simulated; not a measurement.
{"formula": "Mg7Zn2In2", "space_group": "C2/m", "property": "plasma frequency and Fermi velocity", "method": {"name": "r²SCAN", "program": "The DFT code and BoltzTraP2 26.3.1", "known_error": "In our tests on 28 metals, its plasma frequencies missed the measured ones by 13% in the median and were mostly too high, most of all in the magnets Fe and FeSn, at 1.7 and 2.6 times the measured."}, "notes": ["BoltzTraP2 interpolated the bands from 5627 irreducible k-points. The sums over the Fermi surface are at 300 K, without spin–orbit coupling. The plasma frequency is Drude's, unscreened. All electrons are taken to have one mean free path λ, which isn't calculated. Correlations that make electrons heavier are left out."], "structure": {"cell": {"a": 7.128, "b": 8.461, "c": 8.063, "beta": 106.37}, "sites": [["Mg", "2a", 0, 0, 0], ["Mg", "4i", 0.1261, 0, 0.3831], ["Mg", "8j", 0.209, 0.3143, 0.1711], ["Zn", "4i", 0.385, 0, 0.1709], ["In", "4h", 0, 0.3108, 0.5]], "relaxed_in": "r²SCAN", "starting_structure": "a calculated one from the Alexandria database"}, "values": {"plasma_frequency_eV": 5.69, "rms_fermi_velocity_1e5_m_per_s": 8.53, "resistivity_times_mean_free_path_1e-16_ohm_m2": 14.0, "lowest_plasma_frequency_eV": 5.29, "highest_plasma_frequency_eV": 6.15, "resistivity_times_mean_free_path_along_best_axis_1e-16_ohm_m2": 12.5, "resistivity_times_mean_free_path_along_worst_axis_1e-16_ohm_m2": 15.8}, "ground_state": {"method": "r²SCAN", "program": "dft", "energy_above_hull_meV_per_atom": 76, "magnetic_order": "none"}, "notes_on_the_results": {"notes": ["The plasma frequency is 6.15 eV at 2° from c, 5.60 along b and 5.29 at 2° from the normal to the bc plane, with a root mean square of 5.69. On their own k-mesh, these sums have 0.36 states per eV and atom at the Fermi level.", "The resistivity times λ is 12.5 × 10⁻¹⁶ Ω m² at 4° from c, 14.1 along b and 15.8 at 4° from the normal to the bc plane, with a harmonic mean of 14.0."]}, "run_times": {"this_property": ["r²SCAN single point with band energies, 11 runs (11 atoms, 245 k-points): from 12 s (bands at 255 k-points) to 53 s (bands at 1,876 k-points) on 16 vCPUs (AMD EPYC), summing to 4.9 min.", "BoltzTraP2, band interpolation and Boltzmann transport, 4 runs (11 atoms, 7 bands): from 8 s (107 irreducible k-points) to 33 s (1,845 irreducible k-points) on 4 vCPUs (AMD EPYC), summing to 62 s.", "BoltzTraP2, band interpolation and Boltzmann transport (11 atoms, 7 bands, 5,627 irreducible k-points): 81 s on 32 vCPUs (AMD EPYC).", "Together these used 2.1 vCPU-hours."]}}